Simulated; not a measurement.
{"formula": "NH4ZnBr3", "space_group": "P1", "property": "electric field gradients and quadrupole couplings", "method": {"name": "r²SCAN+rVV10", "program": "dft", "known_error": "In our tests on 74 crystals, 83 quadrupole couplings of various elements lay typically 10% from the measured ones, and within 25% four times in five, though small ones can be far off."}, "notes": ["The gradients are for atoms at rest. Vzz is the tensor's principal value of largest size. A coupling is the size of eQVzz/h, for the isotope's tabulated quadrupole moment Q (Stone, IAEA, INDC(NDS)-0833, 2021). A site's number counts its element's sites in the structure's order.", "Our tests had no ²H, and no ¹⁴N in a molecule. Where water or a CH₃, NH₃ or NH₄ group turns, a measured coupling is an average, and can be far smaller.", "The remaining notes are on the crystal's structure and ground state.", "The gap in r²SCAN+rVV10 is typically 20 to 30% too narrow, by our tests."], "caution": "Some of these results are doubtful; see the notes after them.", "values": {"sites": {"N1": {"Vzz_1e21_V_per_m2": -0.59, "asymmetry": 0.83, "isotope": "14N", "quadrupole_coupling_size_MHz": 0.293, "highest_NQR_line_MHz": 0.28}, "N2": {"Vzz_1e21_V_per_m2": 0.38, "asymmetry": 0.31, "isotope": "14N", "quadrupole_coupling_size_MHz": 0.19, "highest_NQR_line_MHz": 0.157}, "N3": {"Vzz_1e21_V_per_m2": 0.19, "asymmetry": 0.81, "isotope": "14N", "quadrupole_coupling_size_MHz": 0.094, "highest_NQR_line_MHz": 0.09}, "N4": {"Vzz_1e21_V_per_m2": 0.145, "asymmetry": 0.97, "isotope": "14N", "quadrupole_coupling_size_MHz": 0.071, "highest_NQR_line_MHz": 0.071}, "H1": {"Vzz_1e21_V_per_m2": 2.84, "asymmetry": 0.01, "isotope": "2H", "quadrupole_coupling_size_MHz": 0.197, "highest_NQR_line_MHz": 0.148}, "H2": {"Vzz_1e21_V_per_m2": 2.69, "asymmetry": 0.01, "isotope": "2H", "quadrupole_coupling_size_MHz": 0.186, "highest_NQR_line_MHz": 0.14}, "H3": {"Vzz_1e21_V_per_m2": 3.26, "asymmetry": 0.02, "isotope": "2H", "quadrupole_coupling_size_MHz": 0.225, "highest_NQR_line_MHz": 0.17}, "H4": {"Vzz_1e21_V_per_m2": 2.85, "asymmetry": 0.0, "isotope": "2H", "quadrupole_coupling_size_MHz": 0.197, "highest_NQR_line_MHz": 0.148}, "H5": {"Vzz_1e21_V_per_m2": 2.84, "asymmetry": 0.01, "isotope": "2H", "quadrupole_coupling_size_MHz": 0.196, "highest_NQR_line_MHz": 0.148}, "H6": {"Vzz_1e21_V_per_m2": 3.1, "asymmetry": 0.01, "isotope": "2H", "quadrupole_coupling_size_MHz": 0.214, "highest_NQR_line_MHz": 0.162}, "H7": {"Vzz_1e21_V_per_m2": 2.93, "asymmetry": 0.0, "isotope": "2H", "quadrupole_coupling_size_MHz": 0.203, "highest_NQR_line_MHz": 0.152}, "H8": {"Vzz_1e21_V_per_m2": 2.94, "asymmetry": 0.01, "isotope": "2H", "quadrupole_coupling_size_MHz": 0.203, "highest_NQR_line_MHz": 0.153}, "H9": {"Vzz_1e21_V_per_m2": 2.93, "asymmetry": 0.0, "isotope": "2H", "quadrupole_coupling_size_MHz": 0.202, "highest_NQR_line_MHz": 0.152}, "H10": {"Vzz_1e21_V_per_m2": 2.98, "asymmetry": 0.0, "isotope": "2H", "quadrupole_coupling_size_MHz": 0.206, "highest_NQR_line_MHz": 0.155}, "H11": {"Vzz_1e21_V_per_m2": 3.09, "asymmetry": 0.01, "isotope": "2H", "quadrupole_coupling_size_MHz": 0.214, "highest_NQR_line_MHz": 0.161}, "H12": {"Vzz_1e21_V_per_m2": 2.91, "asymmetry": 0.01, "isotope": "2H", "quadrupole_coupling_size_MHz": 0.201, "highest_NQR_line_MHz": 0.151}, "H13": {"Vzz_1e21_V_per_m2": 3.05, "asymmetry": 0.01, "isotope": "2H", "quadrupole_coupling_size_MHz": 0.211, "highest_NQR_line_MHz": 0.159}, "H14": {"Vzz_1e21_V_per_m2": 2.99, "asymmetry": 0.01, "isotope": "2H", "quadrupole_coupling_size_MHz": 0.207, "highest_NQR_line_MHz": 0.156}, "H15": {"Vzz_1e21_V_per_m2": 2.84, "asymmetry": 0.01, "isotope": "2H", "quadrupole_coupling_size_MHz": 0.196, "highest_NQR_line_MHz": 0.148}, "H16": {"Vzz_1e21_V_per_m2": 2.9, "asymmetry": 0.01, "isotope": "2H", "quadrupole_coupling_size_MHz": 0.201, "highest_NQR_line_MHz": 0.151}, "Zn1": {"Vzz_1e21_V_per_m2": 4.05, "asymmetry": 0.66, "isotope": "67Zn", "quadrupole_coupling_size_MHz": 12.0, "highest_NQR_line_MHz": 3.34}, "Zn2": {"Vzz_1e21_V_per_m2": -2.71, "asymmetry": 0.51, "isotope": "67Zn", "quadrupole_coupling_size_MHz": 8.0, "highest_NQR_line_MHz": 2.29}, "Zn3": {"Vzz_1e21_V_per_m2": 2.68, "asymmetry": 0.68, "isotope": "67Zn", "quadrupole_coupling_size_MHz": 7.91, "highest_NQR_line_MHz": 2.21}, "Zn4": {"Vzz_1e21_V_per_m2": 3.31, "asymmetry": 0.93, "isotope": "67Zn", "quadrupole_coupling_size_MHz": 9.75, "highest_NQR_line_MHz": 2.61}, "Br1": {"Vzz_1e21_V_per_m2": 24.1, "asymmetry": 0.27, "Vzz_axis": "towards a neighbouring Zn", "isotope": "79Br", "quadrupole_coupling_size_MHz": 180, "highest_NQR_line_MHz": 91.1}, "Br2": {"Vzz_1e21_V_per_m2": -20.1, "asymmetry": 0.82, "Vzz_axis": "at 88° to its shortest bond (to Zn)", "isotope": "79Br", "quadrupole_coupling_size_MHz": 150, "highest_NQR_line_MHz": 83.0}, "Br3": {"Vzz_1e21_V_per_m2": 24.5, "asymmetry": 0.37, "Vzz_axis": "towards a neighbouring Zn", "isotope": "79Br", "quadrupole_coupling_size_MHz": 183, "highest_NQR_line_MHz": 93.5}, "Br4": {"Vzz_1e21_V_per_m2": -20.9, "asymmetry": 0.75, "Vzz_axis": "at 88° to its shortest bond (to Zn)", "isotope": "79Br", "quadrupole_coupling_size_MHz": 156, "highest_NQR_line_MHz": 85.2}, "Br5": {"Vzz_1e21_V_per_m2": 19.4, "asymmetry": 0.13, "Vzz_axis": "towards a neighbouring Zn", "isotope": "79Br", "quadrupole_coupling_size_MHz": 145, "highest_NQR_line_MHz": 72.6}, "Br6": {"Vzz_1e21_V_per_m2": 22.3, "asymmetry": 0.06, "Vzz_axis": "towards a neighbouring Zn", "isotope": "79Br", "quadrupole_coupling_size_MHz": 167, "highest_NQR_line_MHz": 83.4}, "Br7": {"Vzz_1e21_V_per_m2": 20.2, "asymmetry": 0.14, "Vzz_axis": "towards a neighbouring Zn", "isotope": "79Br", "quadrupole_coupling_size_MHz": 151, "highest_NQR_line_MHz": 75.6}, "Br8": {"Vzz_1e21_V_per_m2": -24.7, "asymmetry": 0.72, "Vzz_axis": "at 89° to its shortest bond (to Zn)", "isotope": "79Br", "quadrupole_coupling_size_MHz": 184, "highest_NQR_line_MHz": 99.9}, "Br9": {"Vzz_1e21_V_per_m2": 20.4, "asymmetry": 0.53, "Vzz_axis": "towards a neighbouring Zn", "isotope": "79Br", "quadrupole_coupling_size_MHz": 152, "highest_NQR_line_MHz": 79.4}, "Br10": {"Vzz_1e21_V_per_m2": -20.0, "asymmetry": 0.76, "Vzz_axis": "at 90° to its shortest bond (to Zn)", "isotope": "79Br", "quadrupole_coupling_size_MHz": 150, "highest_NQR_line_MHz": 81.7}, "Br11": {"Vzz_1e21_V_per_m2": 28.1, "asymmetry": 0.09, "Vzz_axis": "towards a neighbouring Zn", "isotope": "79Br", "quadrupole_coupling_size_MHz": 210, "highest_NQR_line_MHz": 105}, "Br12": {"Vzz_1e21_V_per_m2": 20.2, "asymmetry": 0.16, "Vzz_axis": "towards a neighbouring Zn", "isotope": "79Br", "quadrupole_coupling_size_MHz": 151, "highest_NQR_line_MHz": 75.8}}}, "structure": {"cell": {"a": 6.164, "b": 8.264, "c": 13.984, "alpha": 85.13, "beta": 100.62, "gamma": 89.38}, "sites": [["N", "1a", 0, 0, 0], ["N", "1a", 0.2965, 0.5194, 0.5257], ["N", "1a", 0.664, 0.4494, 0.1425], ["N", "1a", 0.8208, 1.0829, 0.5885], ["H", "1a", -0.185, 0.1518, 0.523], ["H", "1a", 0.0712, 1.0531, 0.0624], ["H", "1a", 0.0733, 0.0422, 0.9433], ["H", "1a", 0.2965, 0.506, 0.453], ["H", "1a", 0.303, 0.4081, 0.5657], ["H", "1a", 0.5384, 0.5279, 0.1487], ["H", "1a", 0.6008, 0.3622, 0.0974], ["H", "1a", 0.7279, 0.3962, 0.2114], ["H", "1a", 0.6843, 1.1079, 0.6181], ["H", "1a", 0.7865, 0.5082, 0.1135], ["H", "1a", 0.4317, 0.5845, 0.5523], ["H", "1a", 0.8233, 0.9611, 0.5779], ["H", "1a", 0.9616, 1.1076, 0.6363], ["H", "1a", 0.8348, 0.0317, 0.9827], ["H", "1a", 1.0209, 0.8752, 1.0099], ["H", "1a", 1.153, 0.5814, 0.5299], ["Zn", "1a", 0.03, 0.6074, 0.8492], ["Zn", "1a", 0.0535, 1.1009, 0.3169], ["Zn", "1a", 0.5048, 0.3221, 0.8124], ["Zn", "1a", 0.5698, 0.7934, 0.3695], ["Br", "1a", 0.2151, 0.2024, 0.1854], ["Br", "1a", 0.3349, 0.9716, 0.4463], ["Br", "1a", 0.3322, 0.6051, 0.2906], ["Br", "1a", 0.3771, 0.602, 0.7858], ["Br", "1a", 0.3546, 0.1724, 0.6763], ["Br", "1a", 0.4885, 0.1837, 0.9665], ["Br", "1a", 0.8, 0.693, 0.5235], ["Br", "1a", 0.7759, 0.9086, 0.2501], ["Br", "1a", 0.87, 0.3089, 0.3837], ["Br", "1a", 0.8929, 0.3452, 0.7943], ["Br", "1a", 0.8577, 0.8583, 0.7871], ["Br", "1a", 1.0933, 0.5912, 0.0239]], "relaxed_in": "r²SCAN+rVV10", "starting_structure": "a calculated one from the Alexandria database"}, "ground_state": {"method": "r²SCAN+rVV10", "program": "dft", "energy_above_hull_meV_per_atom": 12, "magnetic_order": "none"}, "notes_on_the_results": {"notes": ["By Löwdin's projections, Br11's p orbital along the axis of Vzz holds 1.76 electrons, and the two across it 1.97 each on average; Br3's p orbital along the axis of Vzz holds 1.76 electrons, and the two across it 1.94 each on average; Br8's p orbital along the axis of Vzz holds 1.98 electrons, and the two across it 1.82 each on average. These counts move charge from anions to cations, so they compare only between sites with like neighbours, and to about 0.03 electron. In our tests such counts followed large changes of a gradient, but not always those of about 10%.", "Where the asymmetry is near 1, Vzz's sign and axis say little.", "The remaining notes are on the crystal's structure and ground state.", "The crystal's relaxation moved far from the starting structure."]}, "run_times": {"this_property": ["r²SCAN+rVV10 single point with electric field gradients (36 atoms, 60 k-points): 52 s on 16 vCPUs (Intel Xeon).", "r²SCAN+rVV10 single point (36 atoms, 60 k-points): 74 s on 16 vCPUs (Intel Xeon).", "Together these used 34 vCPU-minutes."]}}